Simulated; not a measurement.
{"formula": "Ag2Ga2TeS3", "space_group": "C2", "property": "band gap", "method": {"name": "HSE06, without phonons or spin–orbit coupling, but for the values that name the coupling", "program": "dft", "known_error": "In our tests on 80 compounds of Cu or Ag, HSE06 missed the measured gap by 0.35 eV on average, and was usually too narrow."}, "notes": ["The change that spin–orbit coupling makes to the gap is from HSE06 made self-consistent with it."], "structure": {"cell": {"a": 12.137, "b": 5.794, "c": 6.043, "beta": 117.6}, "sites": [["Ag", "4c", 0.1429, 0, 0.8713], ["Ga", "4c", 0.1291, 0.458, 0.3925], ["Te", "2a", 0, 0.7061, 0], ["S", "2b", 0, 0.2491, 0.5], ["S", "4c", 0.2499, 0.7134, 0.704]], "relaxed_in": "r²SCAN", "starting_structure": "a calculated one, made by putting other elements into a structure from the Materials Project or the Crystallography Open Database and relaxing it with the learned potential PET-OMat"}, "values": {"band_gap_eV": 1.91, "gap_type": "direct", "valence_top_at": "Γ", "conduction_bottom_at": "Γ", "least_direct_gap_eV": 1.91, "band_gap_with_spin_orbit_eV": 1.87, "least_direct_gap_with_spin_orbit_eV": 1.87}, "ground_state": {"method": "r²SCAN", "program": "dft", "energy_above_hull_meV_per_atom": 25, "band_gap_eV": 1.33, "band_gap_with_spin_orbit_eV": 1.3, "magnetic_order": "none"}, "run_times": {"this_property": ["HSE06 single point with band energies (8 atoms, 75 k-points, bands at 3 k-points): 70 s on 16 vCPUs (Intel Xeon).", "HSE06 single point (8 atoms, 3×3×3 k-mesh): 26 s on 16 vCPUs (Intel Xeon).", "HSE06+SOC single point (8 atoms, 3×3×3 k-mesh): 2.2 min on 16 vCPUs (Intel Xeon).", "Together these used 61 vCPU-minutes."]}}